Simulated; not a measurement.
{"formula": "SnGe6Te8", "space_group": "R-3", "property": "band gap", "method": {"name": "HSE06, without phonons or spin–orbit coupling, but for the values that name the coupling", "program": "dft", "known_error": "In our tests on 27 semiconductors to which it gave under 1 eV, HSE06 missed the measured gap by 0.2 eV on average."}, "notes": ["HSE06's band edges were sought on its k-mesh, at points where the ground state's bands lie at or near their edges, and where its own levels pointed to a narrower gap. So a place that symmetry doesn't fix is usually taken from those bands, and is only rough.", "The change that spin–orbit coupling makes to the gap is from HSE06 made self-consistent with it.", "Coordinates of k are in the reciprocal axes of the conventional cell."], "caution": "Some of these results are doubtful; see the notes after them.", "structure": {"cell": {"a": 9.737, "c": 16.946}, "sites": [["Sn", "3a", 0, 0, 0], ["Ge", "18f", 0.0126, 0.2468, 0.3589], ["Te", "6c", 0, 0, 0.2765], ["Te", "18f", 0.0443, 0.7716, 0.0969]], "relaxed_in": "r²SCAN+rVV10", "starting_structure": "a calculated one from the Alexandria database"}, "values": {"band_gap_eV": 0.24, "gap_type": "indirect", "valence_top_at": "zone-boundary point k = (0, 0.5, 1)", "conduction_bottom_at": "near k = (0, 0, 1.29)", "least_direct_gap_eV": 0.5, "least_direct_gap_at": "zone-boundary point k = (0, 0, 1.5)", "band_gap_with_spin_orbit_eV": 0.23, "least_direct_gap_with_spin_orbit_eV": 0.46}, "ground_state": {"method": "r²SCAN+rVV10", "program": "dft", "energy_above_hull_meV_per_atom": 87, "band_gap_eV": 0.0, "band_gap_with_spin_orbit_eV": 0.0, "magnetic_order": "none"}, "notes_on_the_results": {"notes": ["In so narrow a gap the coupling may have inverted the bands, which this calculation doesn't check.", "The remaining notes are on the crystal's structure and ground state.", "The ground state's bands, in r²SCAN+rVV10, touch or overlap only slightly, and that functional can close a real gap."]}, "run_times": {"this_property": ["HSE06 single point with band energies, 6 runs (15 atoms): from 18 s (9 k-points, bands at 4 k-points) to 65 s (50 k-points, bands at 3 k-points) on 16 vCPUs (AMD EPYC), summing to 3.5 min.", "HSE06+SOC single point with band energies, 2 runs (15 atoms, 3×3×3 k-mesh): 15 min (bands at 3 k-points) and 16 min (bands at 5 k-points) on 8 vCPUs (Intel Xeon).", "Together these used 5.0 vCPU-hours."]}}